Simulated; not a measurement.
{"formula": "BaSrCdBiAs", "space_group": "Cmc2_1", "property": "band gap under pressure", "method": {"name": "r²SCAN+rVV10, from cells of slightly less and more volume with the shape and atoms relaxed, at 0 K", "program": "dft", "known_error": "In our tests of r²SCAN on nine mostly stiff crystals without moments, the gap's dE/d ln V was on average 1.0 eV from the measured one and its dE/dP 7 meV per GPa, though a soft crystal's error per GPa can be many times that."}, "notes": ["The remaining notes are on the crystal's structure and ground state.", "The ground state's two gaps alone don't show whether spin–orbit coupling has inverted the bands.", "Without spin–orbit coupling, the gap in r²SCAN+rVV10 of a compound of Pb, Bi or Po can be far wider than the real one, as it is in PbTe and Bi₂Te₃.", "With spin–orbit coupling a gap in r²SCAN+rVV10 is usually too narrow, unless the bands are inverted, so it needn't be nearer the real one than the gap without."], "caution": "Some of these results are doubtful; see the notes after them.", "structure": {"cell": {"a": 4.712, "b": 17.538, "c": 8.096}, "sites": [["Ba", "4a", 0, 0.2209, 0], ["Sr", "4a", 0, 0.0305, 0.3766], ["Cd", "4a", 0, 0.4083, 0.2113], ["Bi", "4a", 0, 0.4265, 0.5892], ["As", "4a", 0, 0.1625, 0.6211]], "relaxed_in": "r²SCAN+rVV10", "starting_structure": "a calculated one from the Open Quantum Materials Database"}, "values": {"gap_slope_with_pressure_meV_per_GPa": 53.7, "gap_slope_with_log_volume_eV": -1.95, "least_direct_gap_slope_with_log_volume_eV": -1.95, "hydrostatic_bulk_modulus_GPa": 36.3}, "ground_state": {"method": "r²SCAN+rVV10", "program": "dft", "energy_above_hull_meV_per_atom": 8, "band_gap_eV": 0.38, "band_gap_with_spin_orbit_eV": 0.18, "magnetic_order": "none"}, "notes_on_the_results": {"notes": ["With 1% less and more volume (steps of 0.01 in ln V), and the shape and atoms relaxed, the pressure changes by +0.37 and −0.36 GPa, which is a bulk modulus of 36.3 GPa. Each 1% of volume changes a by 0.18%, b by 0.39% and c by 0.44%.", "The r²SCAN+rVV10 gap changes by +19 meV when squeezed and by −20 meV when stretched, so dE/d ln V is −1.95 eV and dE/dP is 53.7 meV per GPa.", "The gap stays direct, so the least direct gap has nearly the same slope.", "Spin–orbit coupling more than halves the gap in r²SCAN+rVV10, so these values, which leave it out, may be far off."]}, "run_times": {"this_property": ["r²SCAN+rVV10 relaxation in a fixed cell, 6 runs (10 atoms, 144 k-points): from 15 s (1 step) to 60 s (4 steps) on 16 vCPUs (Intel Xeon), summing to 3.4 min.", "r²SCAN+rVV10 single point with band energies, 3 runs (10 atoms, 80 k-points): from 13 s to 17 s (both of those: bands at 38 k-points) on 16 vCPUs (Intel Xeon), summing to 46 s.", "Together these used 66 vCPU-minutes."]}}